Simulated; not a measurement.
{"formula": "RbCeTiS4", "space_group": "P2_1/m", "property": "magnetic ground state among collinear orders", "method": {"name": "r²SCAN+rVV10", "program": "dft", "known_error": "On compounds of Ce, Yb and the actinides in our tests, it told rightly whether a magnet has a net moment or is an antiferromagnet in 29 of 41, and gave moments to 30 of 43 that have no magnetic order. Its competing phases and elements may have used any of our builds. Put on one zero, their energies agreed within 0.13 meV per atom in nine of ten, but about one magnetic run in fifty ended in another state."}, "notes": ["The moments are spins alone, and a site's is that within a sphere whose radius is about 0.4 of its atom's shortest bond.", "r²SCAN leaves the 4f electron of trivalent Ce at the Fermi level, which can make an insulator a metal. A partly filled 4f shell has several states in r²SCAN, and a calculation can end in one that is up to 0.1 eV per atom above the lowest.", "The moment on Ce is the spin alone, without the orbital moment, which opposes the spin and is usually larger."], "caution": "Some of these results are doubtful; see the notes after them.", "structure": {"cell": {"a": 6.791, "b": 6.662, "c": 8.978, "beta": 108.38}, "sites": [["Rb", "2e", 0.2269, 0.25, 0.4373], ["Ce", "2e", 0.2714, 0.25, 0.9482], ["Ti", "2e", 0.7187, 0.25, 0.8209], ["S", "2e", 0.9216, 0.25, 0.0705], ["S", "2e", 0.9208, 0.25, 0.6662], ["S", "4f", 0.4929, 0.507, 0.7877]], "relaxed_in": "r²SCAN+rVV10", "starting_structure": "a calculated one from the Alexandria database"}, "values": {"magnetic_order": "ferromagnetic", "kind_of_order_is_decided_in_this_method": false, "net_moment_μB_per_formula_unit": 1.0, "magnetisation_T": 0.06, "site_moments_μB": {"Ce": 0.97}, "list_of_orders": [{"order": "spins opposed in none of the Ce–Ce pairs at 4.45 Å, none at 5.26 Å, none at 6.66 Å, none at 6.79 Å and all at 8.41 Å", "energy_meV_per_magnetic_atom": -0.7}, {"order": "spins opposed in all of the Ce–Ce pairs at 4.45 Å, all at 5.26 Å, none at 6.66 Å, none at 6.79 Å and none at 8.41 Å", "energy_meV_per_magnetic_atom": -0.5}, {"order": "spins opposed in half of the Ce–Ce pairs at 4.45 Å, half at 5.26 Å, all at 6.66 Å, none at 6.79 Å and half at 8.41 Å", "energy_meV_per_magnetic_atom": -0.4}, {"order": "spins opposed in none of the Ce–Ce pairs at 4.45 Å, all at 5.26 Å, none at 6.66 Å, all at 6.79 Å and none at 8.41 Å", "energy_meV_per_magnetic_atom": -0.3}, {"order": "parallel spins", "energy_meV_per_magnetic_atom": 0}]}, "ground_state": {"method": "r²SCAN+rVV10", "program": "dft", "energy_above_hull_meV_per_atom": 28}, "notes_on_the_results": {"notes": ["By their coarse meshes of k-points, the list's energies can be several meV off.", "The lowest orders that were compared lie within 1 meV per magnetic atom of each other, so in this method the crystal would order only below about 10 K, if at all, unless other pairs of spins couple more strongly.", "The magnetic order is undecided, since the lowest states are too close to rank with confidence. One of them has opposed spins and no net moment, and the values are for another.", "This is the lowest state found from 11 collinear starts. The list's distances and energies, per Ce, are from rougher runs with fewer k-points, on the structure relaxed from parallel spins. With the full k-points, and relaxed only where that promised a gain, the best other state lies within 0.1 meV per Ce of it. The list leaves out further states, from −0.3 up.", "Beside the open 4f shell of trivalent Ce, the gap in r²SCAN+rVV10 usually opens at the 4f levels, and one of this size was typically a third of HSE06's in our tests."]}}